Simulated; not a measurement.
{"step": "Sc(Me-amd)Cp2* → Sc(CH3NC(CH3)NCH2)Cp2* + H*", "covered_by": "C2H5*, 7 in the cell, or 3.4 a nm²", "abbreviations": {"Me-amd": "N,N'-dimethylacetamidinate, C4H9N2", "Cp": "cyclopentadienyl, C5H5"}, "face": "Al₃Sc(111)", "about": "Part of a network of reactions for the thermal atomic layer deposition of Al3Sc on itself. The slab was cut from the crystal at rev-vdW-DF2's lattice (a = 4.094 Å), and is 7.3 Å thick, with its lowest 50% of atoms held and Al and Sc outermost. In rev-vdW-DF2 it had the lowest surface energy of 9 endings of 5 low-index faces that aren't polar, each in its smallest cell, at chemical potentials midway between those of the film's equilibria with its two neighbouring solids. In rev-vdW-DF2's tests of this slab with Cl, CO and an adatom, a finer k-mesh than the energies' moved an energy of adsorption by up to 0.03 eV (2.3%), a wider cell (where the site was the same) by 0.04 eV (2.8%), and more held layers by 0.11 eV (7.6%), where the percentages are of those energies' mean size.", "method": "Plane-wave PAW DFT in our DFT code. rev-vdW-DF2 made the structures and vibrations, from starts that learned potentials proposed, and r²SCAN+rVV10, optB88-vdW and RPBE are single points on those structures. optB88-vdW is close kin to rev-vdW-DF2, so their agreement shows little. RPBE has no dispersion, so it binds large fragments too weakly, to the slab and to each other. A star marks what is adsorbed. Energies are electronic, with no zero-point energy unless they say so. PET-MAD ran with D3 dispersion. The slab is Al84Sc28, with its lowest 56 atoms held, in a cell of 2.03 nm² by 27.5 Å, with a dipole correction. Its k-mesh is 2×2 shifted for structures and 2×2 shifted for energies, which are extrapolated from a Gaussian smearing of 0.2 eV. Each energy had a search for lower electronic states. rev-vdW-DF2's also tested for a magnet, and the other methods have spin only where it found one. In a bond or a structure the slab's atoms are marked (s) and the layer's (l), and z is from the slab's highest atom under the layer alone. Atoms count as bonded within 1.22 times the sum of their covalent radii plus 0.1 Å, and hollows of different stacking aren't told apart. Wavenumbers are with the slab held still, so by the reduced mass the stretch of a bond to one of its atoms is too low, by up to about half where that atom is much the lighter. The layer is held still too, so the stretch of a heavy atom's bond to one of its light atoms can be several times too low. The layer's copies are spectators, and whatever the equation names is added to them. Every structure has that same count, which stay whole on the slab but are arranged anew, and its energy is taken against the layer alone, as its own search arranged it, which needn't be the lowest way. What is added can squeeze the spectators into the rest of a small cell, which can cost more than on a wide face at this coverage. Only a metal atom that is added, bare or in a complex, may bond to spectators, and not if one of its ligands is their like. Any other bond to one counts as another species, and so as another step. Whether such a layer would form, or last at a process's temperature, isn't tested here. Each reactant and product is at its lowest found, in a cell of its own with the whole layer. But Sc(Me-amd)Cp2* was sought by landing the free molecule, so a lower form may lie behind a barrier. A path may pass through such a form, and the values still count from the given one.", "the_layer_alone_in_rev-vdW-DF2": {"copies_by_their_bonds": {"C to 1 Al and 1 Sc; H to 1 Sc": 4, "C to 1 Al and 1 Sc; C to 1 Sc": 3}}, "search": "The learned potential PET-MAD began 18 scans and 40 guesses with the bonds half made, tried tops in 64 further arrangements of the spectators, and refined the lowest. A further search put DFT's top on the clean face among the spectators. DFT tried only the lowest few paths, and a lower one may exist. Moves between sites, of the spectators too, are taken to be faster than the step.", "known_errors": ["Against 15 barriers of small molecules on Ru, Rh, Ir and NiAl, derived from measurements (three are those of functionals that match molecular beams, one of them RPBE), the mean absolute error was 0.41 eV (46% of the mean size) in rev-vdW-DF2, 0.50 (55%) in r²SCAN+rVV10, 0.35 (39%) in optB88-vdW and 0.16 (18%) in RPBE. On average rev-vdW-DF2 put the 7 from the gas 0.56 eV (77%) too low, the 5 splittings on the surface 0.29 eV (31%) too low and the 3 recombinations 0.28 eV (22%) too high. In rev-vdW-DF2, 29 differences between them of over 0.2 eV (0.87 on average) were 58% off, and 86% had the right sign. So rev-vdW-DF2 missed our pass mark (0.2 eV and 25%, with differences under 50% off and 85% right in sign). RPBE met it. Trends between faces are barely tested. No measured case had a halogen, a precursor or a large ligand, or was on Mo or a silicide.", "In all 26 whole reactions that were checked against tabulated enthalpies (of metal halides, carbonyls and RuO₄), all four methods put the way from the gaseous precursor to the film too far uphill, by a mean 1.6 to 1.9 eV a molecule (47% to 57% of the mean size). Their spread doesn't show this error, and how it's shared among the steps is unknown.", "That check is of clean faces. Among spectators only two values were checked, water's binding among O on Ru and CO's barrier to burning among O on Rh (with 0.44 of a layer, against the measured 0.5), and the mean absolute error was 0.18 eV (20% of the mean size) in rev-vdW-DF2, 0.33 (37%) in r²SCAN+rVV10, 0.18 (21%) in optB88-vdW and 0.27 (30%) in RPBE. These are too few for a pass.", "A lower arrangement may exist. A fragment that is no step's reactant has seldom had such a start.", "Of 161 random states and tops on covered faces, a search twice as long from another seed found one lower by over 0.1 eV for 29 (18%), by 1.12 eV at most, and only a higher one for 25. It found one for 1 of the 2 that had none.", "In 14 random cases with no spin in the narrower cells, VASP's r²SCAN+rVV10 gave the saddles' heights over their two ends within 0.008 eV of this program's on average (1.0% of their mean size), and 0.04 eV at worst."], "outcome": "The top is a saddle that was converged on DFT's forces, with a negative curvature along its mode. DFT relaxations from its two sides gave the structures before and after it. Those could stop at 0.05 eV/Å, so either may be a shelf and no true minimum.", "top_above_the_reactants_eV": {"covered": {"rev-vdW-DF2": 1.32, "r²SCAN+rVV10": 1.48, "optB88-vdW": 1.29, "RPBE": 1.71, "range": "0.42 eV, 29% of their mean size (0.19 eV without RPBE)"}, "clean": {"rev-vdW-DF2": 1.26, "r²SCAN+rVV10": 1.34, "optB88-vdW": 1.22, "RPBE": 1.27}}, "top_above_the_free_molecule_eV": {"covered": {"rev-vdW-DF2": 0.5, "r²SCAN+rVV10": 0.64, "optB88-vdW": 0.21, "RPBE": 2.24, "range": "2.03 eV, 226% of their mean size (0.43 eV without RPBE)", "signs": "agree"}, "clean": {"rev-vdW-DF2": 0.01, "r²SCAN+rVV10": 0.04, "optB88-vdW": -0.1, "RPBE": 1.41}}, "rise_of_the_top_from_the_clean_face_eV": {"rev-vdW-DF2": 0.5, "r²SCAN+rVV10": 0.6, "optB88-vdW": 0.3, "RPBE": 0.83, "range": "0.53 eV, 95% of their mean size (0.30 eV without RPBE)", "signs": "agree"}, "rates": {"about": "By transition-state theory, at kT/h over the highest in free energy of the top and the two sides, with no tunnelling, diffusion or count of equivalent paths. Where two fragments meet, a constant is per site, and is to be multiplied by both coverages. The adsorbate's atoms vibrate harmonically on a rigid slab, with imaginary modes and those under 50 cm⁻¹ raised to that, which understates the entropy of what is loosely bound. They leave out the layer's own vibrations and the entropy of its arrangements. The products apart have no energy here, so no rise to them is counted.", "°C": [200, 300, 400], "forward": {"rev-vdW-DF2_zero_point_change_to_the_top_eV": -0.2, "rev-vdW-DF2_prefactor_over_the_top_at_300_°C_per_s": "1.5e+12", "log10_rate_constant_per_s": {"rev-vdW-DF2": [0.2, 2.3, 3.9], "r²SCAN+rVV10": [-1.5, 0.9, 2.6], "optB88-vdW": [0.6, 2.6, 4.1], "RPBE": [-3.9, -1.1, 1.0], "range": [4.5, 3.7, 3.1], "range_without_RPBE": [2.1, 1.7, 1.5]}}, "from_the_gas": {"about": "Of an ideal gas that is trapped at every collision, and then either leaves or takes this step, on 15 sites a nm². It assumes a free way to where the path begins, which may be a ready hole in the layer, so the real chance may be orders of magnitude lower.", "collisions_per_site_and_s_at_10_Pa": [5000.0, 4500.0, 4200.0], "log10_chance_per_collision_if_the_way_in_is_free": {"rev-vdW-DF2": [-11.1, -10.3, -9.7], "r²SCAN+rVV10": [-12.6, -11.5, -10.7], "optB88-vdW": [-7.9, -7.7, -7.4], "RPBE": [-29.6, -25.5, -22.7], "range": [21.7, 17.8, 15.3], "range_without_RPBE": [4.7, 3.8, 3.3]}}}, "in_rev-vdW-DF2": {"apart": {"Sc(Me-amd)Cp2*": "it lies clear of the slab"}, "along_the_path": {"before": {"eV_against_the_top_on_the_structures_mesh": -1.01, "parting_C2–H5_Å": 1.1, "bonded": "no bond to the slab"}, "top": {"eV_against_the_top_on_the_structures_mesh": 0.0, "parting_C2–H5_Å": 1.95, "bonded": "H to 1 Al and 1 Sc"}, "after": {"eV_against_the_top_on_the_structures_mesh": -0.35, "parting_C2–H5_Å": 3.02, "bonded": "C to 1 Al and 1 Sc; H to 1 Sc; H to 1 Al and 1 Sc"}}, "at_the_top": {"bonds_to_the_slab_Å": {"H5–Al(s)": [1.81], "H5–Sc(s)": [2.02]}, "own_bonds_Å": {"Sc1–N6": 2.23, "C2–N6": 1.35, "Sc1–C7": 2.66, "N6–C7": 1.36, "C7–C8": 1.49, "Sc1–N12": 2.21, "C7–N12": 1.33, "N12–C13": 1.44, "Sc1–C17": 2.46, "Sc1–C19": 2.48, "C17–C19": 1.42, "Sc1–C21": 2.5, "C19–C21": 1.42, "Sc1–C23": 2.5, "C21–C23": 1.42, "Sc1–C25": 2.49, "C17–C25": 1.42, "C23–C25": 1.42, "Sc1–C27": 2.48, "Sc1–C29": 2.5, "C27–C29": 1.42, "Sc1–C31": 2.51, "C29–C31": 1.42, "Sc1–C33": 2.51, "C31–C33": 1.42, "Sc1–C35": 2.49, "C27–C35": 1.42, "C33–C35": 1.42}, "bader_charge_e": -0.63, "bader_charges_e": {"Sc1": 1.78, "C2": 0.38, "N6": -1.25, "C7": 0.97, "C8": -0.01, "N12": -1.18, "C13": 0.37, "C17": -0.17, "C19": -0.14, "C21": -0.14, "C23": -0.16, "C25": -0.14, "C27": -0.16, "C29": -0.15, "C31": -0.14, "C33": -0.12, "C35": -0.15}, "work_function_eV": {"the_layer_alone": 3.45, "with_it": 3.3}, "wavenumbers_cm-1": "265i 19 35 37 38 47 51 61 70 90 103 121 133 144 202 211 219 228 230 242 248 278 291 303 335 352 366 391 514 543 564 581 603 608 609 613 666 762 767 769 772 778 787 795 830 832 833 835 864 871 876 882 902 953 1001 1002 1005 1006 1009 1047 1047 1050 1054 1075 1099 1118 1124 1126 1136 1149 1244 1247 1271 1345 1353 1357 1359 1361 1371 1402 1408 1414 1423 1427 1428 1431 1434 1446 1448 1513 2850 2878 2889 2919 2943 3002 3051 3073 3091 3103 3113 3117 3119 3129 3134 3136 3142 3148", "to_the_nearest_spectators_Å": ["H3–H(l) 2.27", "H10–H(l) 2.28", "H11–H(l) 2.33"], "structure_Å": "Sc1 0.00 0.00 5.14; C2 1.59 1.60 2.60; H3 0.84 2.39 2.55; H4 2.60 1.89 2.27; H5 0.63 0.86 1.06; N6 1.43 0.68 3.57; C7 2.42 -0.12 4.05; C8 3.83 0.03 3.60; H9 4.50 -0.70 4.06; H10 4.19 1.05 3.85; H11 3.91 -0.06 2.49; N12 2.00 -0.93 5.01; C13 2.89 -1.84 5.69; H14 2.31 -2.45 6.40; H15 3.38 -2.54 4.99; H16 3.68 -1.32 6.27; C17 -1.72 -0.60 3.47; H18 -1.91 0.12 2.68; C19 -0.73 -1.63 3.42; H20 -0.05 -1.82 2.60; C21 -0.77 -2.33 4.65; H22 -0.13 -3.16 4.93; C23 -1.77 -1.73 5.47; H24 -2.05 -2.04 6.47; C25 -2.36 -0.67 4.73; H26 -3.16 -0.02 5.08; C27 -0.74 0.88 7.33; H28 -1.37 0.25 7.96; C29 -1.19 1.82 6.37; H30 -2.22 2.03 6.12; C31 -0.05 2.43 5.79; H32 -0.06 3.18 5.00; C33 1.10 1.87 6.39; H34 2.13 2.12 6.14; C35 0.68 0.92 7.35; H36 1.33 0.31 7.98; Sc(s) 2.14 1.28 -0.20; Al(s) -0.57 0.28 -0.16; H(l) -1.36 2.81 2.13; H(l) 5.62 1.70 2.20; H(l) 4.03 -2.35 2.13"}}, "notes": ["Sc(Me-amd)Cp2* is bound differently on the clean face (C to 1 Sc (×5)), so the two faces' values are of unlike states.", "In RPBE the reactant lies above the free molecule at this structure, so barriers and rates from that state mean little there."], "run_times": ["a search for a fragment's layers with the learned potential PET-MAD (287 atoms): 15,660 s on 16 vCPUs (Intel Xeon).", "anneals by molecular dynamics, and relaxations with a learned potential, and not DFT (161 atoms): 42 s on one shared H100.", "relaxations with a learned potential, and not DFT (161 atoms): 2 s on one shared H100.", "rev-vdW-DF2 relaxation of a slab in our DFT code, 4 runs (161 atoms): 114 to 384 s each on 16 vCPUs (AMD EPYC, Intel Xeon).", "rev-vdW-DF2 single point on a slab in our DFT code, with a search for lower electronic states, 4 runs (161 to 197 atoms): 58 to 582 s each on 16 vCPUs (AMD EPYC, Intel Xeon).", "a search for a fragment's poses with the learned potential PET-MAD (148 atoms): 2,035 s on 16 vCPUs (AMD EPYC).", "a search for a step's saddles with the learned potential PET-MAD, 3 runs (148 to 197 atoms): 1,547 to 3,099 s each on 16 vCPUs (AMD EPYC, Intel Xeon).", "a search for a fragment's poses among spectators with the learned potential PET-MAD (197 atoms): 1,471 s on 16 vCPUs (AMD EPYC).", "rev-vdW-DF2 search for a saddle and its ends in our DFT code, with the learned potential PET-MAD choosing the steps, 3 runs (197 atoms): 2,344 to 3,720 s each on 16 vCPUs (Intel Xeon).", "r²SCAN+rVV10 single point on a slab in our DFT code, with a search for lower electronic states, 2 runs (161 to 197 atoms): 247 to 395 s each on 16 vCPUs (Intel Xeon).", "optB88-vdW single point on a slab in our DFT code, with a search for lower electronic states, 2 runs (161 to 197 atoms): 80 to 83 s each on 16 vCPUs (Intel Xeon).", "RPBE single point on a slab in our DFT code, with a search for lower electronic states, 2 runs (161 to 197 atoms): 29 to 142 s each on 16 vCPUs (AMD EPYC, Intel Xeon).", "rev-vdW-DF2 force constants of an adsorbate by finite differences in our DFT code, 6 runs (197 atoms): 924 to 3,255 s each on 16 vCPUs (AMD EPYC, Intel Xeon)."]}